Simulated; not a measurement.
{"formula": "LiTlPaCl6", "space_group": "P-31c", "property": "orbital make-up of the electronic states", "method": {"name": "r²SCAN+rVV10, with Löwdin's projections of the states", "program": "our DFT code", "known_error": "In our tests on 61 crystals, our DFT code and VASP agreed within 0.05 eV on a centre and 1 point on a share nine times in ten, but another choice of orbitals often changes a share by 10 to 60% of itself, and typically moves a centre by 0.1 eV, or by 0.3 for an early metal's d and 0.7 for a metal's p."}, "notes": ["Our DFT code projects the states on free atoms' orbitals, made orthogonal by Löwdin's method, and our own script averages over energy, so counts and shares are approximate.", "A shell's centre is the mean energy of the middle 80% of its filled states, over all its element's atoms, and its marks are the means around their 10% and 90% points. Its count includes its share of the bonds, so a formally empty shell has one too.", "Energies are from the valence-band top, and states are counted down to −12 eV, or −17 for Tl 6s, Tl 6p, Pa 6d and Cl 3p. A shell may have gaps between its marks, so its centre is a mean and needn't be a level. Weight in a distant band can pull a mark far out, and the centre too.", "In reality the 5f states of Pa are much changed by spin–orbit coupling and by correlation, which are left out, so their figures are only a rough guide.", "The shares of the highest filled and the lowest empty state are means over any states that are degenerate with them. Those within 0.3 eV can differ, since a flatter band nearby can outweigh that state.", "The rest of the states lies in shells that aren't named, such as most elements' outer s, or in no orbital, as between the atoms. Most metals' empty p shells aren't projected on, so their neighbours' counts and shares take in part of that weight.", "The d shell of Pa is wide enough to take in part of the neighbours' states, so its weight in the filled states can be too high.", "These states are calculated without spin–orbit coupling, which would split Tl 6p.", "The remaining notes are on the crystal's structure and ground state.", "Few compounds of Pa have been made, so a missing competing phase is likelier than usual.", "A partly filled 5f shell has several states in r²SCAN, and a calculation can end in one that is up to 0.1 eV per atom above the lowest, with another gap and another ranking of the magnetic orders.", "r²SCAN puts the filled 5f levels of protactinium too high and the empty ones too low, so the real gap may be much wider than r²SCAN's, as it was by 1.5 to 2 eV in our tests of three dioxides.", "With spin–orbit coupling a gap in r²SCAN+rVV10 is usually too narrow, so it needn't be nearer the real one than the gap without.", "r²SCAN+rVV10 can choose the wrong magnetic order, or give one to a crystal that really has none."], "caution": "The crystal's structure or ground state is in some doubt; see the notes after the results.", "structure": {"cell": {"a": 6.762, "c": 13.63}, "sites": [["Li", "2c", "1/3", "2/3", 0.25], ["Tl", "2b", 0, 0, 0], ["Pa", "2d", "2/3", "1/3", 0.25], ["Cl", "12i", 0.0085, 0.3743, 0.1398]], "relaxed_in": "r²SCAN+rVV10", "starting_structure": "a calculated one from the Alexandria database"}, "values": {"filled_shells": {"Tl 6s": {"electrons_per_atom": 2.0, "centre_eV": -4.85, "lower_mark_eV": -6.4, "upper_mark_eV": -2.5}, "Tl 6p": {"electrons_per_atom": 0.7, "centre_eV": null, "lower_mark_eV": null, "upper_mark_eV": -3.7}, "Pa 6d": {"electrons_per_atom": 2.1, "centre_eV": null, "lower_mark_eV": null, "upper_mark_eV": -3.9}, "Pa 5f": {"electrons_per_atom": 1.8, "centre_eV": -1.57, "lower_mark_eV": -4.2, "upper_mark_eV": 0.0}, "Cl 3p": {"electrons_per_atom": 5.4, "centre_eV": -4.1, "lower_mark_eV": -5.2, "upper_mark_eV": -3.3}}, "shares_within_0.3_eV_of_the_valence_band_top_percent": {"Pa 5f": 99}, "shares_within_0.3_eV_of_the_conduction_band_bottom_percent": {"Pa 5f": 86, "Cl 3p": 10, "Tl 6p": 1, "Pa 6d": 1, "the rest": 3}, "shares_of_the_highest_filled_state_percent": {"Pa 5f": 99}, "shares_of_the_lowest_empty_state_percent": {"Pa 5f": 86, "Cl 3p": 8, "Tl 6p": 2, "Pa 6d": 1, "the rest": 3}, "other_spins_edge_below_the_valence_band_top_eV": 2.15, "other_spins_edge_above_the_conduction_band_bottom_eV": 0.34, "top_and_bottom_have_opposite_spins": false}, "ground_state": {"method": "r²SCAN+rVV10", "program": "our DFT code", "energy_above_hull_meV_per_atom": 23, "magnetic_order": "ferromagnetic", "kind_of_order_is_decided_in_this_method": false}, "notes_on_the_results": {"notes": ["Part of Tl 6p lies far down, among the s bands, which pull its lower mark down to −16.1 eV, and can pull its centre too, which comes out at −6.69 eV, so neither is given as a value.", "Part of Pa 6d lies far down, among the s bands, which pull its lower mark down to −16.4 eV, and can pull its centre too, which comes out at −6.95 eV, so neither is given as a value.", "The remaining notes are on the crystal's structure and ground state.", "The ground state's moments on protactinium are the spins alone, without the orbital moments that spin–orbit coupling brings. The real moments on protactinium, and their order, may be quite different, or they may vanish.", "The magnetic order is undecided, since the lowest states are too close to rank with confidence."]}, "run_times": {"this_property": ["Our DFT code, r²SCAN+rVV10 single point with density of states (18 atoms, 75 k-points, 400-point k-mesh for the density of states, spin-polarised): 2.1 min on 16 vCPUs (Intel Xeon)."]}}